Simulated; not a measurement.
{"formula": "SrAuSi3", "space_group": "I4mm", "property": "relaxed structure and formation energy", "method": {"name": "r²SCAN", "program": "our DFT code", "known_error": "On alloys and other crystals with few anions or none in our tests, it missed measured formation enthalpies by 0.05 eV per atom and volumes by 1.5% on average. Its competing phases and elements may have used one too. Put on one zero, their energies agreed within 0.13 meV per atom in nine of ten, but about one magnetic run in fifty ended in another state."}, "notes": ["A learned potential took the relaxation's first steps, and DFT finished it. No distortion of lower symmetry was looked for, except any that an order of spins or orbitals brings, so the crystal may be unstable against one.", "The values with spin–orbit coupling rest on a further run, with no atom moved. All the others leave it out. In our tests on six compounds, our DFT code and VASP differed by 0.01 eV per atom on average in the coupling's effect on the formation energy.", "The hull is built from a list of measured and predicted phases of these elements, in the same method. Most of those were relaxed by a learned potential and then loosely by DFT, which in a few left the potential's cell as it was.", "In our tests the cohesive energies of 22 transition metals missed by 0.4 eV per atom on average, and a compound carries its elements' errors in proportion.", "The states at the Fermi level are averaged over about 0.1 eV.", "A label such as Si1 counts that element's sites, in the structure's order.", "The formation energy is relative to fcc Sr (ferromagnetic in r²SCAN, unlike the real metal; the moments lower it by about 8 meV per atom), fcc Au and diamond Si.", "Our list of phases has no other structure of this formula, so none was compared."], "values": {"formation_energy_eV_per_atom": -0.377, "energy_above_hull_meV_per_atom": 77, "cohesive_energy_eV_per_atom": 4.22, "band_gap_eV": 0.0, "states_at_fermi_level_per_eV_per_atom": 0.24, "unenhanced_sommerfeld_coefficient_mJ_per_K2_per_mol_of_atoms": 0.57, "density_g_per_cm3": 6.31, "volume_Å3_per_atom": 19.41, "magnetic_order": "none", "formation_energy_with_spin_orbit_eV_per_atom": -0.398, "band_gap_with_spin_orbit_eV": 0.0, "states_at_fermi_level_with_spin_orbit_per_eV_per_atom": 0.23, "dimensions_of_bonding": 3, "is_polar": true, "nearest_neighbours_Å": {"Au–Si": 2.52, "Sr–Si": 3.27}, "neighbours": {"Sr": "12 Si (4 at 3.27, 4 at 3.34 and 4 at 3.38 Å) and 4 Au at 3.40 Å [1 more Si at 3.78 Å]", "Au": "5 Si at 2.52 Å and 4 Sr at 3.40 Å", "Si1": "1 Au at 2.52 Å, 4 Si at 2.53 Å and 4 Sr at 3.34 Å [1 more Sr at 3.78 Å]", "Si2": "2 Au at 2.52 Å, 2 Si at 2.53 Å and 4 Sr (2 at 3.27 and 2 at 3.38 Å) [4 more Si at 3.13 Å]"}, "lowest_mixture_of_other_formulas": [{"formula": "Sr2AuSi3", "space_group": "Fmmm", "share_of_atoms": 0.48, "formation_energy_eV_per_atom": -0.692, "structure_is_from": "OQMD"}, {"formula": "Si", "share_of_atoms": 0.32}, {"formula": "SrAu3Si", "space_group": "P4/nmm", "share_of_atoms": 0.2, "formation_energy_eV_per_atom": -0.606, "structure_is_by_analogy": true}], "energy_above_that_mixture_meV_per_atom": 77}, "measured": ["The measured superconducting critical temperature is 1.54 K, by magnetisation and transport measurements, on a polycrystal (quoted by Barbero et al., arXiv:1801.03827, 2018).", "Measured: Sommerfeld coefficient 1.2 mJ/(K²·mol of atoms) (BaNiSn3 type, polycrystal, specific heat)."], "structure": {"cell": {"a": 4.42, "c": 9.936}, "sites": [["Sr", "2a", 0, 0, 0], ["Au", "2a", 0, 0, 0.3656], ["Si", "2a", 0, 0, 0.6195], ["Si", "4b", 0, 0.5, 0.2431]], "relaxed_in": "r²SCAN", "before_relaxation": {"source": "a calculated one from the Materials Project", "space_group": "I4mm", "cell": {"a": 4.428, "c": 9.91}, "sites": [["Sr", "2a", 0, 0, 0], ["Au", "2a", 0, 0, 0.3658], ["Si", "2a", 0, 0, 0.6205], ["Si", "4b", 0, 0.5, 0.2432]]}}, "notes_on_the_results": {"notes": ["The relaxed crystal is itself among the listed phases, one from the Materials Project, and the Materials Project or the COD lists a sample in its space group.", "No moments survive from a start with parallel spins."]}, "run_times": {"relaxation_and_ground_state": ["Our DFT code, r²SCAN single point, 4 runs (5 atoms): from 7 s (5×5×5 k-mesh, spin-polarised) to 9 s (400 k-points, spin-polarised, light settings) on 4 vCPUs (AMD EPYC), summing to 32 s.", "Our DFT code, r²SCAN relaxation (5 atoms, 400 k-points, 4 steps): 11 s on 4 vCPUs (AMD EPYC).", "Our DFT code, r²SCAN single point with band energies (5 atoms, 512 k-points, bands at 199 k-points): 14 s on 4 vCPUs (AMD EPYC).", "Our DFT code, r²SCAN single point with density of states (5 atoms, 243 k-points, 1,944-point k-mesh for the density of states): 14 s on 4 vCPUs (AMD EPYC).", "Our DFT code, r²SCAN+SOC single point with density of states (5 atoms, 243 k-points, 1,944-point k-mesh for the density of states): 13 s on 16 vCPUs (AMD EPYC).", "Together these used 8.2 vCPU-minutes."]}}